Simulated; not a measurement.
{"formula": "CdPd3O4", "space_group": "Pm-3n", "property": "surface energy and work function", "of": {"face": "(1 1 1)", "terminations": ["Pd3O4, with Cd at 0.83 Å beneath it as cut", "Cd, with Pd3O4 at 0.83 Å beneath it as cut"]}, "method": {"name": "r²SCAN on a slab", "program": "dft", "known_error": "In our r²SCAN tests, work functions were 0.2 eV too low on average and up to 0.7 (37 faces of 16 crystals), and five elements' mean surface energies within 21% of measurement; compounds' are untested."}, "notes": ["The surface stress is rough: in our test on one face of a metal, it went from 0.8 to 1.9 N/m with the mesh and the thickness.", "The cut breaks 10.4 Cd–O (2.49 Å), 10.4 Pd–O (2.04 Å) and 5.2 Pd–Pd (2.88 Å) bonds per nm², for the two new faces together.", "The slab's two sides differ, so its energy and stress are their means, and any pair of numbers is in the order of the terminations.", "The slab is bare and stoichiometric. A learned potential (PET-OMat) chose its cut and starting positions, from which r²SCAN relaxed it, with its middle held. A reconstruction may have been missed, and no other thickness was tried."], "caution": "The crystal's structure or ground state is in some doubt; see the notes after the results.", "structure": {"cell": {"a": 5.758}, "sites": [["Cd", "2a", 0, 0, 0], ["Pd", "6c", 0.25, 0, 0.5], ["O", "8e", 0.25, 0.25, 0.25]], "relaxed_in": "r²SCAN", "starting_structure": "a measured one from the Crystallography Open Database", "slab": {"atoms": 64, "thickness_A": 13.3, "surface_cell": {"a": 8.14, "b": 8.14, "gamma": 60.0}}}, "values": {"mean_surface_energy_J_per_m2": 1.43, "work_function_eV": [4.97, 4.13], "mean_tensile_surface_stress_averaged_over_directions_N_per_m": 1.1, "outer_atoms_move_out_from_slab_middle_A": [{"Pd": -0.17, "O": -0.13}, {"Cd": -0.3}]}, "ground_state": {"method": "r²SCAN", "program": "dft", "energy_above_hull_meV_per_atom": 0, "magnetic_order": "none"}, "notes_on_the_results": {"notes": ["The remaining notes are on the crystal's structure and ground state.", "The ground state's bands, in r²SCAN, touch or overlap only slightly, and that functional can close a real gap."]}, "run_times": {"this_property": ["The learned potential PET-OMat, first guess at the structure, which DFT may not use (16 atoms): 12 s on 4 vCPUs (Intel Xeon).", "The learned potential PET-OMat, screening and relaxations of candidate slabs, 4 runs (at most 112 atoms): from 58 s (1 face) to 6.3 min (7 faces) on 16 vCPUs, summing to 13 min.", "r²SCAN relaxation in a fixed cell, 4 runs (cell with vacuum): from 1.7 min (48 atoms, 35 k-points, 6 steps) to 11 min (96 atoms, 16 k-points, 6 steps) on 16 vCPUs (Intel Xeon), summing to 17 min.", "r²SCAN single point, 6 runs: from 32 s (64 atoms, 49 k-points, cell with vacuum) to 11 min (96 atoms, 36 k-points, cell with vacuum) on 16 vCPUs, summing to 19 min.", "r²SCAN single point, 2 runs (16 atoms): 2.9 min (980 k-points) and 3.4 min (1,120 k-points) on 4 vCPUs (Intel Xeon).", "Together these used 14 vCPU-hours.", "These runs were for 4 cuts of its faces together."]}}